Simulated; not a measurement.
{"formula": "CaZn7O8", "space_group": "P3m1", "property": "Pockels effect", "method": {"name": "r²SCAN perturbation theory for χ⁽²⁾, the Raman tensors, the Born charges and the vibrations at Γ, in a clamped cell at 0 K and at low optical frequency", "program": "The DFT code, with our own scripts for combining those by Veithen, Gonze and Ghosez's formula", "known_error": "In our tests on ten bulk crystals with gaps over 1.5 eV in r²SCAN, a main entry was typically 16% from the measured one and 0.6 to 1.3 times it, but three or four times off against films of AlN and GaN, and other entries were rougher."}, "notes": ["r is in Voigt's notation, with x along a and z along c. Symmetry gives the entries that aren't listed, and all change sign in the inverted crystal.", "Each largest value is over all polarisations of the light and directions of the field. The field's sense, which isn't given, is the one that makes r positive, and its parts' signs follow that.", "A field E changes the refractive index n by −n³rE/2.", "r²SCAN can make the gap of an oxide of Zn far too narrow and the electrons' response too large, as in our tests it made ZnO's d₃₃ three times what Zu et al. (arXiv:2304.14532) measured.", "The remaining notes are on the crystal's structure and ground state.", "The gap of an oxide of Zn, Cd, In or tetravalent Sn in r²SCAN is often half the real one."], "structure": {"cell": {"a": 6.603, "c": 5.249}, "sites": [["Ca", "1a", 0, 0, 0], ["Zn", "1b", "1/3", "2/3", 0.4979], ["Zn", "3d", 0.5001, 0.4999, 0.9969], ["Zn", "3d", 0.8285, 0.1715, 0.5015], ["O", "1a", 0, 0, 0.4311], ["O", "1b", "1/3", "2/3", 0.88], ["O", "3d", 0.4987, 0.5013, 0.3769], ["O", "3d", 0.8196, 0.1804, 0.8735]], "relaxed_in": "r²SCAN", "starting_structure": "a calculated one, made by putting other elements into a structure from the Materials Project or the Crystallography Open Database and relaxing it with the learned potential PET-OMat"}, "values": {"largest_r_pm_per_V": 3.65, "largest_n3r_pm_per_V": 30.8, "largest_n3r_over_the_permittivity_along_the_field_pm_per_V": 3.3, "of_the_largest_r": {"light_polarised": "along c", "field": "along c", "electrons_part_pm_per_V": 3.9, "ions_part_pm_per_V": -0.24, "clamped_permittivity_along_the_field": 9.35, "vibrations_that_give_most": [{"frequency_cm-1": 362, "part_pm_per_V": -0.12, "kinetic_energy": "80% on O and 13% on Zn"}, {"frequency_cm-1": 381, "part_pm_per_V": -0.06, "kinetic_energy": "88% on O"}, {"frequency_cm-1": 532, "part_pm_per_V": -0.04, "kinetic_energy": "98% on O"}]}, "r_pm_per_V": {"r33": 3.65, "r51": -1.03, "r13": -0.99, "r22": 0.53}, "electrons_parts_pm_per_V": {"r33": 3.9, "r51": -1.02, "r13": -1.02, "r22": 0.41}, "ions_parts_pm_per_V": {"r33": -0.24, "r51": -0.01, "r13": 0.03, "r22": 0.12}, "refractive_indices_for_light_polarised": {"across c": 2.04, "along c": 2.036}}, "ground_state": {"method": "r²SCAN", "program": "dft", "energy_above_hull_meV_per_atom": 39, "magnetic_order": "none"}, "notes_on_the_results": {"notes": ["The electrons' response keeps r²SCAN's own gap, which is about 1.6 eV on its k-mesh, though a mesh can miss the band edges. The cell is clamped, as above its acoustic resonances, so the part that a piezoelectric strain adds is left out.", "The product n³r is largest for about the same light and field as r.", "The ratio of n³r to the clamped permittivity along the field is largest for about the same light and field as r."]}, "run_times": {"this_property": ["r²SCAN DFPT Raman tensors and χ⁽²⁾ with their ground state (16 atoms, 80 k-points, 252-point k-mesh for the density and further k-points of its own for the field's response): 4.4 min on 16 vCPUs (AMD EPYC).", "r²SCAN DFPT Γ-point phonons, permittivity and Born charges with their ground state (16 atoms, 80 k-points, further k-points of its own for the field's response): 1.7 min on 16 vCPUs (AMD EPYC).", "Together these used 97 vCPU-minutes."]}}